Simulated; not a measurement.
{"formula": "Fe3SnGe2", "space_group": "P6/mmm", "property": "magnetic moments under pressure", "method": {"name": "r²SCAN, from cells of slightly less and more volume with the shape and atoms relaxed, at 0 K", "program": "dft", "known_error": "In our tests of r²SCAN on three strongly magnetic metals, the net moment's fall with pressure was within 12% of the measured one in two of them, but three times too small in YFe₂, and in 29 crystals whose d ln m/d ln V was 1 or more, another meta-GGA found no magnetic order in half, and typically differed by a factor of two in the rest."}, "notes": ["The values leave out spin–orbit coupling.", "The remaining notes are on the crystal's structure and ground state.", "r²SCAN puts the magnetic metals Cr, Fe and Co too low in energy beside many of their compounds, so one that has been made can seem unstable, most of all where that element is among its competing phases. r²SCAN puts grey tin, the reference for Sn, about 0.1 eV per atom too far below white tin, the metal (against the real difference in Mehl et al., arXiv:2010.07168). So a metal's formation energy can be about 0.1 eV too high for each Sn atom, as our fit to measured intermetallics also finds, with a wide scatter. That changes its energy above the hull only where elemental Sn is a competing phase.", "r²SCAN can give a metal moments that are too large, or that the real one lacks, and can choose the wrong order."], "structure": {"cell": {"a": 5.203, "c": 4.011}, "sites": [["Fe", "3f", 0.5, 0, 0], ["Sn", "1a", 0, 0, 0], ["Ge", "2d", "1/3", "2/3", 0.5]], "relaxed_in": "r²SCAN", "starting_structure": "a calculated one from the Open Quantum Materials Database"}, "values": {"log_moment_slope_with_log_volume": 1.03, "hydrostatic_bulk_modulus_GPa": 115}, "ground_state": {"method": "r²SCAN", "program": "dft", "energy_above_hull_meV_per_atom": 95, "magnetic_order": "antiferromagnetic"}, "notes_on_the_results": {"notes": ["With 2% less and more volume (steps of 0.02 in ln V), and the shape and atoms relaxed, in the same magnetic order, the pressure changes by +2.41 and −2.20 GPa, which is a bulk modulus of 115 GPa. Each 1% of volume changes a by 0.32% and c by 0.37%.", "The integral of the spin density's size, which is 1.35 μB per atom, changes by −2.10% when squeezed and by +2.01% when stretched, so d ln m/d ln V is 1.03."]}, "run_times": {"this_property": ["r²SCAN relaxation in a fixed cell, 7 runs (12 atoms, 600 k-points, spin-polarised, 1 step): 11 to 16 s each on 16 vCPUs (AMD EPYC), summing to 93 s."]}}